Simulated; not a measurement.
{"formula": "C6H4KN3O3S", "space_group": "P2_12_12_1", "property": "lattice thermal conductivity", "of": {"temperature_K": 300}, "method": {"name": "the phonons' Boltzmann equation with three-phonon, four-phonon and isotope scattering, and wave-like tunnelling between branches, on forces from r²SCAN+rVV10", "program": "The DFT code, phono3py 4.13 and FourPhonon 1.3, with our own scripts for the force constants", "known_error": "In our tests near 300 K, some in PBEsol, crystals that were too anharmonic for this method or had imaginary modes came out at 0.3 to 4 times the measured value."}, "notes": ["An element's sites are numbered in the order in which the structure lists them.", "Wavevectors q are in the reciprocal axes of the conventional cell.", "The remaining notes are on the crystal's structure and ground state.", "The gap in r²SCAN+rVV10 is typically 20 to 30% too narrow, by our tests."], "caution": "Some of these results are doubtful; see the notes after them.", "values": {"conductivity_W_per_m_K": null}, "structure": {"cell": {"a": 5.38, "b": 7.858, "c": 19.03}, "sites": [["K", "4a", 0.0093, 0.1745, 0.2321], ["C", "4a", 0.0596, 0.5358, 0.4512], ["C", "4a", 0.0687, 0.0471, 0.9275], ["C", "4a", 0.1023, 0.5866, 0.52], ["C", "4a", 0.1565, 0.9455, 0.0648], ["C", "4a", 0.171, 0.0924, 0.5124], ["C", "4a", 0.2146, 0.0412, 0.4437], ["O", "4a", 0.0187, 0.795, 0.6597], ["O", "4a", 0.2173, 0.053, 0.7981], ["O", "4a", 0.2291, 0.5256, 0.6791], ["N", "4a", 0.0953, 0.6789, 0.8274], ["N", "4a", 0.094, 0.1436, 0.6518], ["N", "4a", 0.1913, 0.8947, 0.1357], ["H", "4a", 0.0034, 0.1627, 0.5249], ["H", "4a", 0.0805, 0.0687, 0.4028], ["H", "4a", 0.1933, 0.5668, 0.4105], ["H", "4a", 0.2691, 0.6577, 0.5326], ["S", "4a", 0.0047, 0.1092, 0.8397]], "relaxed_in": "r²SCAN+rVV10", "starting_structure": "a measured one from the Crystallography Open Database"}, "ground_state": {"method": "r²SCAN+rVV10", "program": "dft", "energy_above_hull_meV_per_atom": 306, "magnetic_order": "none"}, "notes_on_the_results": {"notes": ["The conductivity isn't settled, since the calculation gives its phonons a mean width of 15.1% of their frequencies, counting none as over 100%, which is too wide for the method, whose limit is 8%. That width may be the method's error, since the crystal has stiff bonds, with phonons up to 3181 cm⁻¹, and where such bonds swing, as in a molecular ion, this method can overstate four-phonon scattering. Without four-phonon scattering, whose calculated rates are unsure once they are so high, the mean width would be 3.4%. The fitted force constants give no imaginary phonon.", "The solution itself came to 0.99 W/(m K), as a mean over directions. That and the figures below may be far off, and count as no values. In our tests, crystals that were too anharmonic mostly came out at 0.4 to 0.9 times their measured conductivities, but CuI at 4 times. The force constants were fitted to the forces in 70 randomly displaced supercells, with Born charges found by perturbation theory with r²SCAN.", "By direction, the solution came to 1.34 W/(m K) along a, 0.58 along b and 1.05 along c.", "The heat capacity is 1.76 MJ/(m³ K). In displacements as large as classical thermal motion's, the cubic forces are 14% of the harmonic ones. The strongest bonds set that figure, which says little of a loosely held atom. Over all the modes, most of which carry little heat, the phonons' widths are on average 15.1% of their frequencies, and would be 3.4% without four-phonon scattering. Four-phonon collisions make 40% of the scattering of those that carry the heat.", "Half of the heat is carried by phonons below 37 cm⁻¹, and nine tenths below 136, in a spectrum that reaches 3181 and whose widest gap runs from 2248 to 3157. Half is carried by free paths of over 2.2 nm, in modes that hold 0.69% of the heat capacity. Half is carried by phonons that are faster than 2.0 km/s, and half by those that live longer than 1.4 ps. These medians follow whichever modes still carry the heat, so more scattering can raise them. Those figures are of the mean over directions. In the worst one, half of the heat is carried by modes that hold 0.30% of the heat capacity, and the carriers' velocities have a median component that way of 1.6 km/s, and their lifetimes a median of 1.0 ps. In the best, those are 0.22%, 1.7 km/s and 1.6 ps.", "By frequency, in steps of 20 cm⁻¹ from zero, the shares of the heat are 13, 43, 20, 6, 3, 3, 3, 3 and 1%, with 5% above 180. By branch, counted from the lowest at each wavevector, the first 6 carry 17, 34, 3, 10, 7 and 6%, and the other 210 together 23%.", "These are the 8 modes with the largest shares of the heat on this mesh of 45 wavevectors, each with its number of equivalent wavevectors, its frequency, speed and lifetime, and their joint share: branch 2 at q = (1/5, 0, 0), ×2, 33 cm⁻¹, 2.6 km/s, 3.1 ps, 8.1%; branch 2 at q = (1/5, 0, 1/3), ×4, 34 cm⁻¹, 2.2 km/s, 2.4 ps, 7.9%; branch 1 at q = (0, 0, 1/3), ×2, 12 cm⁻¹, 2.0 km/s, 15 ps, 7.7%; branch 2 at q = (0, 1/3, 0), ×2, 37 cm⁻¹, 2.4 km/s, 2.0 ps, 5.5%; branch 2 at q = (0, 0, 1/3), ×2, 14 cm⁻¹, 2.4 km/s, 6.9 ps, 5.1%; branch 4 at q = (0, 0, 1/3), ×2, 29 cm⁻¹, 2.5 km/s, 3.2 ps, 4.0%; branch 2 at q = (0, 1/3, 1/3), ×4, 38 cm⁻¹, 2.1 km/s, 1.0 ps, 3.6%; branch 6 at q = (0, 1/3, 1/3), ×4, 55 cm⁻¹, 2.0 km/s, 1.1 ps, 3.6%. The modes nearest Γ also stand for the longer waves that the mesh misses, so their shares, and those of the lowest frequencies, depend on the mesh. The four-phonon rates are sampled at random, so the lifetime and share of a mode that is scattered mostly that way can be far off.", "It would be 18% higher without four-phonon scattering, the same with one isotope of each element, and the same by relaxation times. Tunnelling between modes gives 87% of it, or 0.86 W/(m K), which is left out of the shares of the heat above. In grains of 100 nm, whose walls scatter every phonon, it is 0.98 W/(m K), or 99% as much. That includes 0.86 W/(m K) of tunnelling, which was calculated again with the walls' scattering added to the modes' widths. Of the heat in those grains, tunnelling aside, half is carried below 37 cm⁻¹ and nine tenths below 137, and the lowest three branches carry 53%. With tunnelling, the conductivity within such a grain is 1.33 W/(m K) along a, 0.58 along b and 1.05 along c. Tunnelling isn't calculated again for the mean values without four-phonon scattering and with one isotope of each element, but is held at 0.86 W/(m K).", "By the fitted force constants, the lowest optical mode at Γ is 32 cm⁻¹, moving the atoms mostly along b, with 30% of its kinetic energy on O (11% on O2 and 10% on O3), 24% on K, 22% on N and 16% on S; and the lowest mode of the waves that double the cell, at q = (0, 0, 1/2), is 17 cm⁻¹, moving the atoms mostly along b, with 24% of its kinetic energy on C, 23% on O, 20% on N, 18% on K and 14% on S. Under 40 cm⁻¹ the fit can be off by tens of cm⁻¹, and can hide a weak instability. A mode can be low because its atoms are heavy, so these shares needn't show which atom is held most loosely.", "At 300 K its phonons are strongly damped. Heat then also shifts their frequencies, which is left out, and can change the value by a third or more. The widths and the four-phonon share may be too high, and the conductivity too low, since the crystal has stiff bonds, with phonons up to 3181 cm⁻¹, and where such bonds swing, as in a molecular ion, this method can overstate four-phonon scattering. Hydrogen's zero-point motion is large, and its effect on the force constants is left out. In our test, r²SCAN gave LiH 1.5 times its measured conductivity, and NaH 3 times a pressed pellet's.", "In its harmonic spectrum, by frozen waves, a mode at Γ or on the zone's boundary is too soft, beside the calculation's noise, to be sure of its frequency or that it's real."]}, "run_times": {"this_property": ["Drawing of randomly displaced supercells: 15 s on 4 vCPUs (AMD EPYC).", "r²SCAN+rVV10 single point, 74 runs: from 14 s (216 atoms, 2 k-points) to 1.9 min (360 atoms, 2 k-points) on 16 vCPUs, summing to 52 min.", "r²SCAN DFPT permittivity and Born charges with their ground state (72 atoms, 12 k-points, further k-points of its own for the field's response): 50 s on 16 vCPUs (Intel Xeon).", "phono3py and FourPhonon, phonon Boltzmann transport with three-phonon scattering and randomly sampled four-phonon processes, after a fit of force constants to given forces (72 atoms, 45 three-phonon q-points): 34 min on 32 vCPUs (AMD EPYC).", "Together these used 32 vCPU-hours."]}}